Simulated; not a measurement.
{"formula": "Mg6IrPt5", "space_group": "P2/m", "property": "plasma frequency and Fermi velocity", "method": {"name": "r²SCAN", "program": "The DFT code and BoltzTraP2 26.3.1", "known_error": "In our tests on 28 metals, its plasma frequencies missed the measured ones by 13% in the median and were mostly too high, most of all in the magnets Fe and FeSn, at 1.7 and 2.6 times the measured."}, "notes": ["BoltzTraP2 interpolated the bands from 6613 irreducible k-points. The sums over the Fermi surface are at 300 K, without spin–orbit coupling. The plasma frequency is Drude's, unscreened. All electrons are taken to have one mean free path λ, which isn't calculated. Correlations that make electrons heavier are left out."], "structure": {"cell": {"a": 4.483, "b": 6.099, "c": 6.918, "beta": 104.32}, "sites": [["Mg", "2i", 0, 0.2482, 0], ["Mg", "4o", 0.3361, 0.2483, 0.6697], ["Ir", "1d", 0.5, 0, 0], ["Pt", "1e", 0.5, 0.5, 0], ["Pt", "2m", 0.165, 0, 0.3333], ["Pt", "2n", 0.1667, 0.5, 0.336]], "relaxed_in": "r²SCAN", "starting_structure": "a calculated one from the Alexandria database"}, "values": {"plasma_frequency_eV": 5.91, "rms_fermi_velocity_1e5_m_per_s": 9.37, "resistivity_times_mean_free_path_1e-16_ohm_m2": 14.1, "lowest_plasma_frequency_eV": 5.45, "highest_plasma_frequency_eV": 6.45, "resistivity_times_mean_free_path_along_best_axis_1e-16_ohm_m2": 10.4, "resistivity_times_mean_free_path_along_worst_axis_1e-16_ohm_m2": 17.5}, "ground_state": {"method": "r²SCAN", "program": "dft", "energy_above_hull_meV_per_atom": 17, "magnetic_order": "none"}, "notes_on_the_results": {"notes": ["The plasma frequency is 6.45 eV at 26° from the normal to the bc plane, 5.78 at 2° from [10−1] and 5.45 along b, with a root mean square of 5.91. On their own k-mesh, these sums have 0.23 states per eV and atom at the Fermi level.", "The resistivity times λ is 10.4 × 10⁻¹⁶ Ω m² at 26° from [101], 16.7 along [10−1] and 17.5 along b, with a harmonic mean of 14.1."]}, "run_times": {"this_property": ["r²SCAN single point with band energies, 16 runs (12 atoms, 270 k-points): from 12 s (bands at 123 k-points) to 34 s (bands at 1,102 k-points) on 16 vCPUs (AMD EPYC), summing to 6.2 min.", "BoltzTraP2, band interpolation and Boltzmann transport, 4 runs (12 atoms): from 12 s (6 bands, 123 irreducible k-points) to 35 s (7 bands, 2,328 irreducible k-points) on 4 vCPUs (Intel Xeon), summing to 72 s.", "BoltzTraP2, band interpolation and Boltzmann transport (12 atoms, 7 bands, 6,613 irreducible k-points): 2.3 min on 32 vCPUs (AMD EPYC).", "Together these used 3.0 vCPU-hours."]}}